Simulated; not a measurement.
{"formula": "Sr6Au5P", "space_group": "Immm", "property": "electric field gradients and quadrupole couplings", "method": {"name": "r²SCAN", "program": "dft", "known_error": "These runs use's own PAW data, which differ from the ground state's."}, "notes": ["The gradients are for atoms at rest. Vzz is the tensor's principal value of largest size. A coupling is the size of eQVzz/h, for the isotope's tabulated quadrupole moment Q (Stone, IAEA, INDC(NDS)-0833, 2021). A site's number counts its element's sites in the structure's order.", "Spin–orbit coupling is left out, which can move the gradients at and beside Au. In our tests it moved some heavy elements' by next to nothing, and Bi's in Bi₂Se₃ by over half."], "caution": "Some of these results are doubtful; see the notes after them.", "values": {"sites": {"Sr1": {"Vzz_1e21_V_per_m2": 2.4, "asymmetry": 0.28, "isotope": "87Sr", "quadrupole_coupling_size_MHz": 17.7, "highest_NQR_line_MHz": 2.93}, "Sr2": {"Vzz_1e21_V_per_m2": -1.9, "asymmetry": 0.19, "isotope": "87Sr", "quadrupole_coupling_size_MHz": 14.0, "highest_NQR_line_MHz": 2.33}, "Au1": {"Vzz_1e21_V_per_m2": 15.1, "asymmetry": 0.18, "Vzz_axis": "along b", "isotope": "197Au", "quadrupole_coupling_size_MHz": 200, "highest_NQR_line_MHz": 101}, "Au2": {"Vzz_1e21_V_per_m2": -4.02, "asymmetry": 1.0, "isotope": "197Au", "quadrupole_coupling_size_MHz": 53.2, "highest_NQR_line_MHz": 30.7}, "Au3": {"Vzz_1e21_V_per_m2": -6.22, "asymmetry": 0.04, "Vzz_axis": "along b", "isotope": "197Au", "quadrupole_coupling_size_MHz": 82.2, "highest_NQR_line_MHz": 41.1}, "P": {"Vzz_1e21_V_per_m2": 0.17, "asymmetry": 0.61}}}, "structure": {"cell": {"a": 5.32, "b": 7.594, "c": 16.227}, "sites": [["Sr", "4g", 0, 0.2616, 0], ["Sr", "8l", 0, 0.244, 0.3385], ["Au", "2b", 0, 0.5, 0.5], ["Au", "4i", 0, 0, 0.1659], ["Au", "4j", 0.5, 0, 0.3203], ["P", "2c", 0.5, 0.5, 0]], "relaxed_in": "r²SCAN", "starting_structure": "a guess, made by putting other elements into a known structure and scaling its cell"}, "ground_state": {"method": "r²SCAN", "program": "dft", "energy_above_hull_meV_per_atom": 67, "magnetic_order": "none"}, "notes_on_the_results": {"notes": ["At Au2, a coarser mesh of k-points changes the gradient by 14%.", "At Au3, a coarser mesh of k-points changes the gradient by 11%.", "By Löwdin's projections in the DFT code, Au1's d orbitals hold 9.72 electrons, and dxy + dx²−y² − (dxz + dyz)/2 − dz² is −0.02, with z along the axis of Vzz; Au2's d orbitals hold 9.71 electrons, and dxy + dx²−y² − (dxz + dyz)/2 − dz² is 0.00, with z along the axis of Vzz; Au3's d orbitals hold 9.72 electrons, and dxy + dx²−y² − (dxz + dyz)/2 − dz² is +0.01, with z along the axis of Vzz. These counts move charge from anions to cations, so they compare only between sites with like neighbours, and to about 0.03 electron. A positive imbalance makes Vzz more positive, but uneven p orbitals, which aren't counted, often outweigh it.", "The gradient at Au1, Au2 and Au3 is less sure than the known error says. Those of linear gold(I) were 11 to 38% too small, and those of square-planar gold(III) up to 1.9 mm/s off, most of all where the measured one is near zero.", "At Sr1, Sr2 and P, a coarser mesh of k-points may change the gradient by up to a quarter, or by 0.04 × 10²¹ V/m² where it is small.", "Where the asymmetry is near 1, Vzz's sign and axis say little."]}, "run_times": {"this_property": ["r²SCAN single point with electric field gradients (12 atoms, 560 k-points): 2.3 min on 4 vCPUs (Intel Xeon).", "r²SCAN single point with electric field gradients on a coarser k-mesh as a check (12 atoms, 320 k-points): 56 s on 4 vCPUs (Intel Xeon).", "r²SCAN single point (12 atoms, 320 k-points): 16 s on 16 vCPUs (AMD EPYC).", "Together these used 17 vCPU-minutes."]}}